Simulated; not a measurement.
{"property": "capture of carriers at a defect's level", "host": "wurtzite GaN", "formula": "GaN", "space_group": "P6_3mc", "defect": "Ca on a site of Ga next to a vacancy of Ga", "symbol": "Ca_Ga–v_Ga", "level": "(+2/+1)", "series": ["Capture at the levels of Ca_Ga–v_Ga in wurtzite GaN", "Capture at the (+2/+1) level of Ca_Ga in wurtzite GaN, alone and with a neighbouring defect", "Capture at the (+2/+1) level of v_Ga in wurtzite GaN, alone and with a neighbouring defect"], "method": "Every value is calculated by DFT, and not measured, in our plane-wave PAW DFT code. Each is under its method's name: the screened hybrid HSE06; DD-r²SCAN, which is r²SCAN with a share of 1/ε∞ = 0.184 of unscreened exact exchange; the middle-range hybrid HISS; or plain r²SCAN, whose gap is too narrow. The cell has 156 sites, on r²SCAN's lattice, with one mean-value k-point and smooth cutoffs centred on 480 eV (HSE06 and HISS) and 510 eV (DD-r²SCAN and r²SCAN). Each charge's start came from a search of many sites, shapes and spins in r²SCAN and HSE06, on an earlier build. HSE06 relaxed those starts. To find two states that a downhill path joins, one charge's structure is then given the other charge and relaxed. Each method relaxed both states at those spins, and followed each along the line through the minima, with closed shells kept unpolarised. Lower electronic states were searched for at both minima's structures, and not at the other points. The points take a looser SCF tolerance than the default, which moved a test's energy by under 0.2 meV. Where the carrier leaves its orbital on the defect, the difference of the two curves is extended as a straight line. Levels have Kumagai and Oba's correction (Phys. Rev. B 89, 195205), and count from that method's own band edges. The ions beyond the cell are added, as a second vibration that a point charge displaces, to the relaxation energies, Huang–Rhys factors, light, barriers and cross-sections. Cross-sections follow Alkauskas, Yan and Van de Walle (Phys. Rev. B 90, 075202), on each method's anharmonic curves. All take HSE06's electron–phonon coupling with the bands within 26 meV of the edge, uncorrected for the cell's charge, and a point charge's Sommerfeld factor at HSE06's harmonic mean mass. That analysis is by our own code. There is no spin–orbit coupling, dispersion term, vibrational entropy or narrowing of the gap by vibrations.", "lab_check": {"result": "This kind missed most of the marks that were set before it was compared with measurements. Only its levels passed. The figures are HSE06's, mostly for Si, Ge and GaN, and no gate oxide or silicon nitride was checked.", "levels": "Passed in HSE06 and DD-r²SCAN, and missed in the other two. 55 of 57 were found, and missed by 0.13 eV on average (10% of the gap), and by up to 0.67. DD-r²SCAN's missed by 0.13, HISS's by 0.18 and r²SCAN's by 0.28. Differences within a host missed by 0.14 eV, which is 90% of their mean size, though those over 0.2 eV had the right sign in 93% of pairs. The only three in oxides (Ga₂O₃ and ZnO) were all about 0.4 eV too shallow (34 to 71% of their depth). HSE06's gaps of GaN and AlN are 8% too narrow, and the other hybrids' 5 to 16% too wide. Oxides' gaps may be further off.", "relaxation_energies": "Missed. 20 were too large by 0.17 eV on average (53% of the measured mean), as an offset and not a factor, and the other hybrids' were larger still. In GaN about 0.07 eV of that comes from how the measured ones are defined. Changes within a host were good to 28%, and those over 0.1 eV had the right sign in 96% of pairs. Ten phonon energies were 37% too low, largely as they leave out the ions beyond the cell.", "light": "Missed. All 16 energies were too low, by 0.45 eV on average (17%; DD-r²SCAN's missed by 12% and HISS's by 11%) and by up to 1.3 in ZnO, though changes over 0.2 eV within a host all had the right sign. Ten widths in GaN were within 11% on average, but their order was unreliable.", "cross_sections": "Missed badly. 30 of 44 got a value. The 16 that release under three times their relaxation energy were off by a median factor of 10, and by up to 10⁵. The other 14 were off by a median factor of about 6,000, and by up to 10¹⁰ or more, nearly all too low, as were all 7 at attractive centres.", "barriers": "Missed. The cross-sections' own had a value for only 11, which missed by 0.02 eV on average, or as much as their size. Of the 16 classical barriers on the curves, 8 were under 0.1 eV, and the rest were 0.12 to 2.3 eV. So a high barrier or a small cross-section here doesn't show that the real capture is slow."}, "known_error": "A random sample, of 69 levels of 25 defects, was repeated in HSE06 in a cell about twice as large, at one k-point. In gaps over 2 eV the levels moved by 0.3% of the gap on average, the relaxation energies by 1.5% of their mean and the barriers by 5% of theirs. In narrower gaps those were 1.3%, 7% and 27%, the last mostly in a few cases. Cross-sections typically moved under twofold, but at worst by over 10⁵ (in Ge). By the later, fuller set of those repeats, about one in nine distances between the minima, and one in seven Huang–Rhys factors, moved by 10% or more. Searching 26 crossings in all coordinates changed their barriers by about 20% of their mean, and lowered 5 by over 0.1 eV. In a small cell, VASP's HSE06 repeated 172 sums of the two relaxation energies to 0.3% of their mean in the wider gaps, and to 0.5% in the narrower. In one more it ended in another electronic state, and was 55% higher. A barrier that rests on an extended curve is rough. Searching 61 defects again, with three times the random moves, found a lower state at 7 of their 183 stable charges (4%).", "definitions": "Q is the mass-weighted distance along the straight line from the higher charge's minimum (x = 0) to the lower's (x = 1). A charge's relaxation energy is its energy at the other's structure above its own minimum. Its phonon energy is from the cell's curvature along Q about that minimum, and its Huang–Rhys factor counts the phonons in its relaxation. A barrier on the curves is the least classical energy at which the two states meet, with the carrier at its band's edge. Tunnelling or a crossing off the line can make a real activation energy far lower, and a repulsive centre's field adds to it. Marcus's is (released − λ)²/4λ, for the mean relaxation energy λ, where the two are within twofold. A capture is inverted if it releases more than the final charge's relaxation energy. Light's energies are vertical ones, between the level and that band's edge. They're given where they lie in the gap and both charges keep the carrier on the defect, and don't show that it glows. A width is at half height, for a Gaussian. It takes one vibration along the line for all those in the cell, and so is narrower than they would give wherever soft and stiff ones both take part. A cross-section is for direct capture by many phonons alone, into one final structure, and is the coefficient over √(3kT/m), with the density-of-states mass. It leaves out capture through excited or hydrogen-like states, other vibrations, Auger capture and light, so a real one can be far larger. The carrier is taken to be in its band, though many oxides trap holes by themselves. A host's atom between the sites, with an empty site beside it, has sometimes just swung aside by about 1 Å, with its bonds whole. A small v is a vacancy.", "notes_with_values_in_HSE06_unless_they_name_another_method": ["Some of these results are doubtful; see the notes after them."], "band_gap_eV": {"HSE06": 3.21, "DD-r²SCAN": 3.69, "HISS": 4.06, "r²SCAN": 2.36}, "level_above_valence_band_eV": {"HSE06": 0.41, "DD-r²SCAN": 0.71, "HISS": 0.89, "r²SCAN": -0.13}, "distance_between_the_minima_u½Å": {"HSE06": 2.21, "DD-r²SCAN": 2.2, "HISS": 2.19, "r²SCAN": 1.88}, "longest_move_of_an_atom_Å": {"HSE06": 0.22, "DD-r²SCAN": 0.21, "HISS": 0.19, "r²SCAN": 0.19}, "part_of_each_relaxation_energy_from_ions_beyond_the_cell_eV": 0.14, "states": [{"charge": 2, "net_spin_μB": 2, "structure_in_HSE06": "One N lies between the sites, with 1 N at 1.23 Å, 2 Ga at 2.18 to 2.19 Å and 1 Ca at 2.57 Å. One N lies between the sites, with 1 N at 1.23 Å and 2 Ga at 2.12 Å. One Ca lies 0.41 Å from a 4-fold site of Ga, with 4 N at 2.23 to 2.57 Å. A 4-fold site of N is empty, 1.05 Å from the N, 2.24 Å from the N and 1.54 Å from the Ca. A 4-fold site of Ga is empty, 1.65 Å from the N, 1.67 Å from the N and 2.84 Å from the Ca. A 4-fold site of N is empty, 2.25 Å from the N, 1.08 Å from the N and 4.52 Å from the Ca.", "relaxation_is_a_rough_one_from_an_extended_curve_in": "r²SCAN", "relaxation_energy_eV": {"HSE06": 0.67, "DD-r²SCAN": 0.71, "HISS": 0.79, "r²SCAN": 0.4}, "phonon_energy_meV": {"HSE06": 31, "DD-r²SCAN": 32, "HISS": 34, "r²SCAN": 28}, "Huang_Rhys_factor": {"HSE06": 19.0, "DD-r²SCAN": 19.0, "HISS": 21.0, "r²SCAN": 11.0}}, {"charge": 1, "net_spin_μB": 1, "structure_in_HSE06": "One N lies between the sites, with 1 N at 1.23 Å, 2 Ga at 2.16 to 2.17 Å and 1 Ca at 2.56 Å. One N lies between the sites, with 1 N at 1.23 Å and 2 Ga at 2.10 Å. One Ca lies 0.46 Å from a 4-fold site of Ga, with 4 N at 2.22 to 2.56 Å. A 4-fold site of N is empty, 1.07 Å from the N, 2.25 Å from the N and 1.51 Å from the Ca. A 4-fold site of Ga is empty, 1.69 Å from the N, 1.70 Å from the N and 2.76 Å from the Ca. A 4-fold site of N is empty, 2.26 Å from the N, 1.09 Å from the N and 4.45 Å from the Ca.", "relaxation_energy_eV": {"HSE06": 0.62, "DD-r²SCAN": 0.68, "HISS": 0.79, "r²SCAN": 0.44}, "phonon_energy_meV": {"HSE06": 31, "DD-r²SCAN": 32, "HISS": 34, "r²SCAN": 27}, "Huang_Rhys_factor": {"HSE06": 17.0, "DD-r²SCAN": 18.0, "HISS": 20.0, "r²SCAN": 12.0}}], "electron_capture": {"reaction": "Ca_Ga–v_Ga(+2) + e⁻ → Ca_Ga–v_Ga(+1)", "centre": "attractive", "energy_released_eV": {"HSE06": 2.8, "DD-r²SCAN": 2.98, "HISS": 3.16, "r²SCAN": 2.49}, "barrier_rests_on_an_extended_curve_in": "DD-r²SCAN, HISS and r²SCAN", "barrier_on_the_curves_eV": {"HSE06": "not found, as the level stops moving", "r²SCAN": "over 2.5"}, "Marcus's_barrier_eV": {"HSE06": 1.8, "DD-r²SCAN": 1.86, "HISS": 1.79, "r²SCAN": "over 2.5"}, "emitted_light_eV": {"HSE06": 2.19, "DD-r²SCAN": 2.29, "HISS": 2.38, "r²SCAN": 2.05}, "its_width_at_0_K_eV": {"HSE06": 0.32, "HISS": 0.43, "r²SCAN": 0.33}, "absorbed_light_that_frees_the_carrier_eV": {"HISS": 3.95}, "doubts_on_the_cross_section": "The coupling along the line is very weak, as it is where symmetry forbids it, so other vibrations, or a band just past the edge, may carry the capture. An attractive centre often captures much faster through its hydrogen-like states.", "direct_multiphonon_cross_section_at_300_K_cm²": {"DD-r²SCAN": "under 1e-24", "HISS": "under 1e-24", "r²SCAN": "under 1e-24"}, "in_HSE06": {"coupling_eV_per_u½Å": 0.0032, "coupling_taken_at": "Ca_Ga–v_Ga(+1)", "Sommerfeld_factor_at_300_K": 15.0}}, "hole_capture": {"reaction": "Ca_Ga–v_Ga(+1) + h⁺ → Ca_Ga–v_Ga(+2)", "centre": "repulsive", "energy_released_eV": {"HSE06": 0.41, "DD-r²SCAN": 0.71, "HISS": 0.89, "r²SCAN": -0.13}, "barrier_on_the_curves_eV": {"HSE06": 0.03, "DD-r²SCAN": 0.0, "HISS": 0.0}, "Marcus's_barrier_eV": {"HSE06": 0.02, "DD-r²SCAN": 0.0, "HISS": 0.0, "r²SCAN": 0.18}, "emitted_light_eV": {"HISS": 0.11}, "absorbed_light_that_frees_the_carrier_eV": {"HSE06": 1.03, "DD-r²SCAN": 1.4, "HISS": 1.68, "r²SCAN": 0.31}, "direct_multiphonon_cross_section_at_300_K_cm²": {"HSE06": 1.6e-17, "DD-r²SCAN": 5.2e-17, "HISS": 4.7e-17, "r²SCAN": 8e-21}, "its_range_among_the_hybrids_in_decades": 0.5, "in_HSE06": {"coupling_eV_per_u½Å": 0.024, "coupling_taken_at": "Ca_Ga–v_Ga(+2)", "Sommerfeld_factor_at_300_K": 0.0056, "coefficient_at_300_K_cm³_per_s": 1.6e-10, "cross_section_cm²": {"150 K": 3.1e-18, "450 K": 3.3e-17}, "its_activation_energy_near_300_K_eV": 0.05}}, "agreement_between_methods": {"the_level_lies": {"in the gap's lower half": "HSE06, DD-r²SCAN and HISS", "outside the gap": "r²SCAN"}, "the_lower_barrier_on_the_curves_is": {"the hole's": "DD-r²SCAN, HISS and r²SCAN"}, "the_electron's_capture_is": {"inverted": "HSE06, DD-r²SCAN, HISS and r²SCAN"}, "the_hole's_capture_is": {"not inverted": "HSE06, DD-r²SCAN and r²SCAN", "inverted": "HISS"}, "range_of_λ_among_the_hybrids_as_percent_of_its_mean": 20}, "atoms_in_HSE06": {"orbital_that_takes_the_carrier": "By Löwdin's projections at x = 0.5 and one k-point, which can make like atoms differ, it has 64% on N4 (mostly p), 6% on N3 (mostly p) and 5% on N11 (mostly p), and 10% on the half of the atoms that is furthest from the defect.", "bonds_and_near_distances_that_change_most_Å_from_+2_to_+1": ["N4–N3 3.631 → 3.451", "N1–N4 3.395 → 3.236", "N4–N2 3.417 → 3.264", "Ga6–N4 1.959 → 1.895", "Ga8–N4 1.953 → 1.891", "N4–Ga7 1.932 → 1.878", "N6–Ca1 2.255 → 2.304", "Ga8–N8 1.927 → 1.970", "Ga7–N9 1.941 → 1.980"], "shortest_distances_between_a_vacancy's_neighbours_Å": ["N–N 1.23 → 1.23 (3.18 in the perfect crystal)", "N–N 3.39 → 3.24 (3.18 in the perfect crystal)", "N–N 3.42 → 3.26 (3.18 in the perfect crystal)", "N–N 3.40 → 3.44 (3.18 in the perfect crystal)", "N–N 3.42 → 3.45 (3.18 in the perfect crystal)", "N–N 3.63 → 3.45 (3.18 in the perfect crystal)"], "columns": "atom | place at x = 0, in Å from the defect's middle | move to x = 1, in Å | moments at x = 0 and 1, in μB | Bader charges likewise", "nearest_atoms": ["N1 | -0.50 0.12 -0.35 | -0.03 0.02 -0.02 | 0.01 0.00 | -0.64 -0.64", "N2 | 0.09 1.20 -0.37 | -0.03 0.01 -0.02 | 0.01 0.00 | -0.57 -0.57", "Ca1 | -0.65 -2.35 0.38 | 0.09 0.04 0.00 | 0.01 0.00 | 1.50 1.50", "Ga1 | 0.88 1.80 -2.24 | 0.00 -0.01 0.00 | 0.00 0.00 | 1.66 1.66", "Ga2 | -0.90 2.81 0.59 | 0.00 0.00 0.00 | 0.00 0.00 | 1.65 1.65", "Ga3 | -2.46 0.23 0.61 | 0.00 0.00 -0.01 | 0.00 0.00 | 1.61 1.61", "Ga4 | -0.64 -0.82 -2.33 | 0.01 0.01 0.00 | 0.00 0.00 | 1.62 1.62", "N3 | 0.88 0.04 2.76 | 0.00 0.00 0.00 | 0.75 0.73 | -1.23 -1.24", "N4 | 2.69 -1.02 -0.20 | -0.19 0.07 0.08 | 0.76 0.04 | -1.22 -1.66", "N5 | 1.03 -3.71 -0.15 | 0.03 -0.02 0.00 | 0.00 0.00 | -1.73 -1.73", "N6 | -2.40 -3.67 -0.14 | 0.04 0.03 0.01 | 0.00 0.00 | -1.73 -1.73", "N7 | -0.71 -2.69 2.61 | 0.01 0.00 0.00 | 0.00 0.00 | -1.72 -1.73", "Ga5 | 2.80 2.97 0.67 | 0.00 -0.02 -0.01 | 0.00 0.00 | 1.61 1.60", "N8 | 0.97 0.00 -2.84 | 0.01 0.00 0.00 | 0.01 0.00 | -1.68 -1.68", "N9 | 4.08 1.86 -0.11 | 0.01 -0.01 0.00 | 0.00 0.00 | -1.66 -1.66", "Ga6 | 2.53 -2.82 0.55 | 0.01 0.09 -0.04 | 0.03 0.00 | 1.68 1.67", "Ga7 | 4.11 0.04 0.57 | -0.10 -0.07 -0.04 | 0.03 0.00 | 1.70 1.69", "Ga8 | 2.52 -0.91 -2.15 | -0.01 -0.01 0.14 | 0.03 0.00 | 1.71 1.69", "N10 | 5.67 -0.88 -0.10 | 0.00 0.00 0.01 | 0.04 0.00 | -1.67 -1.69", "N11 | 4.14 -3.66 -0.10 | 0.01 -0.01 0.01 | 0.04 0.00 | -1.67 -1.69"]}, "curves_in_HSE06": {"columns": "x | Q in u½Å | the cell's energy in eV above its own minimum, of Ca_Ga–v_Ga(+2) | of Ca_Ga–v_Ga(+1). Brackets mark a point that the curve leaves out, as one charge's electrons are changing their state there or before it, and a dash one that wasn't obtained.", "points": ["-2.15 | -4.76 | 2.589 | –", "-1.57 | -3.47 | 1.395 | –", "-1.03 | -2.27 | 0.599 | (1.332)", "-0.50 | -1.11 | 0.143 | 0.786", "0.00 | 0.00 | 0.000 | 0.473", "0.25 | 0.55 | 0.035 | 0.293", "0.50 | 1.10 | 0.139 | 0.135", "0.75 | 1.66 | 0.307 | 0.034", "1.00 | 2.21 | 0.531 | 0.000", "1.51 | 3.33 | (0.951) | 0.145", "2.03 | 4.47 | – | 0.603", "2.56 | 5.65 | – | 1.401", "3.12 | 6.89 | – | 2.601"]}, "host_crystal": {"primitive_cell_Å": ["3.1839 0.0000 0.0000", "-1.5920 2.7574 0.0000", "0.0000 0.0000 5.1846"], "supercell_matrix": [[3, -1, 1], [-2, -3, 2], [1, -2, -2]], "nearest_image_Å": 12.6, "means_over_directions_in_r²SCAN": {"optical_permittivity": 5.43, "static_permittivity": 9.95, "mean_longitudinal_optical_phonon_meV": 91}, "masses_of_one_band_and_valley_in_HSE06": {"electron": {"density_of_states": 0.2, "harmonic_mean": 0.2}, "hole": {"density_of_states": 1.4, "harmonic_mean": 0.51}}}, "notes_on_the_results": {"notes_with_values_in_HSE06_unless_they_name_another_method": ["The search for starts, in HSE06 or r²SCAN, met a state well under its own lowest Ca_Ga–v_Ga(+2), at this charge or another, in which the host had rearranged further or another defect had formed. That state wasn't taken as a start.", "The search for starts, in HSE06 or r²SCAN, met a state well under its own lowest Ca_Ga–v_Ga(+1), at this charge or another, in which the host had rearranged further or another defect had formed. That state wasn't taken as a start.", "In HSE06 the level stops moving along the line before it reaches the conduction band. An excited state, which an extended curve may follow, or other motions could still take it there, so this doesn't show that electrons are captured slowly.", "In HSE06 the carrier moves to other atoms on the way to the conduction band, and the curves follow it. Its first orbital might still reach the band.", "In DD-r²SCAN the carrier changes its orbital on the defect between the minima. The curves keep to one orbital, so barriers beyond that change are less sure.", "In r²SCAN the level lies outside the gap, so one of the two charges would give up its carrier to a band."]}, "run_times": ["HSE06 relaxation and search for lower electronic states in our DFT code, 3 runs (155 atoms): 21 to 35 s each on one H100.", "HSE06 in our DFT code: both charges' relaxations, the points of both curves, and the searches for lower electronic states (155 atoms): 194 s on one H100.", "HSE06 relaxation of the perfect supercell, and band edges in the primitive cell, in our DFT code (156 atoms): 19 s on one H200.", "HSE06 electron–phonon couplings with the band edges in our DFT code (155 atoms): 168 s on one H100.", "DD-r²SCAN in our DFT code: both charges' relaxations, the points of both curves, and the searches for lower electronic states (155 atoms): 293 s on one H100.", "DD-r²SCAN relaxation of the perfect supercell, and band edges in the primitive cell, in our DFT code (156 atoms): 17 s on one H200.", "HISS in our DFT code: both charges' relaxations, the points of both curves, and the searches for lower electronic states (155 atoms): 249 s on one H100.", "HISS relaxation of the perfect supercell, and band edges in the primitive cell, in our DFT code (156 atoms): 28 s on one H200.", "r²SCAN in our DFT code: both charges' relaxations, the points of both curves, and the searches for lower electronic states (155 atoms): 941 s on 32 vCPUs (AMD EPYC).", "r²SCAN relaxation of the perfect supercell, and band edges in the primitive cell, in our DFT code (156 atoms): 12 s on one H200."]}